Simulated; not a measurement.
{"formula": "CuAl3Se5", "space_group": "P1", "property": "Seebeck coefficient against doping and temperature", "of": {"carriers": "holes"}, "method": {"name": "Boltzmann equation at a constant relaxation time, on r²SCAN's bands with spin–orbit coupling", "program": "The DFT code and BoltzTraP2 26.3.1", "known_error": "In our only tests with gaps over 1 eV in r²SCAN, on three oxides and TiCoSb, whose gaps reach 2.2 eV, it fell short of all 14 measured coefficients, typically by a third."}, "notes": ["BoltzTraP2 interpolated the bands from 467 k-points that symmetry leaves distinct, and misses further points near the edges by about 1 meV.", "Each mass is that of one parabolic band with as many holes and the same conductivity or Seebeck coefficient.", "The values without an axis are for grains of all orientations side by side. In so low a symmetry the axes are the conductivity's principal ones, which are found anew at each doping and temperature.", "While one sign of carrier conducts, the coefficient depends on how the relaxation time changes with energy, and not on its length. The second set of values has scattering in proportion to the density of states, which in doped crystals missed measurements by more, nearly always falling short, and sometimes had the wrong sign.", "Doping only moves the Fermi level in the static crystal's bands, which is crude at 10²¹ per cm³. Phonon drag and polarons are left out, and whether the crystal can be so doped or so heated isn't calculated.", "The remaining notes are on the crystal's structure and ground state.", "r²SCAN puts Cu's and Ag's filled d levels too high, so such a compound's gap is typically 0.6 to 1.1 eV too narrow, and can close."], "caution": "Some of these results are doubtful; see the notes after them.", "structure": {"cell": {"a": 5.534, "b": 6.728, "c": 6.799, "alpha": 79.7, "beta": 65.99, "gamma": 65.78}, "sites": [["Cu", "1a", 0, 0, 0], ["Al", "1a", 0.2342, 0.2025, 0.4084], ["Al", "1a", 0.6225, 0.5901, 0.1995], ["Al", "1a", 0.7956, 0.8021, 0.6193], ["Se", "1a", 0.1613, 0.9018, 0.3084], ["Se", "1a", 0.3631, 0.1087, 0.713], ["Se", "1a", 0.5522, 0.3072, 0.0952], ["Se", "1a", 0.7592, 0.4923, 0.5127], ["Se", "1a", 0.97, 0.6861, 0.9027]], "relaxed_in": "r²SCAN", "starting_structure": "a guess, made by putting other elements into another crystal's structure, and relaxing or resizing it with learned potentials"}, "values": {"net_doping_per_cm3": [1e+18, 1e+19, 1e+20, 1e+21], "seebeck_coefficient_microvolt_per_K": {"300 K": [626, 429, 245, 111], "600 K": [752, 554, 358, 175], "900 K": [802, 604, 406, 212]}, "seebeck_coefficient_with_scattering_by_density_of_states_microvolt_per_K": {"300 K": [517, 320, 136, 6], "600 K": [652, 453, 258, 84], "900 K": [722, 524, 327, 140]}, "seebeck_coefficient_by_axis_microvolt_per_K": {"best conducting": {"300 K": [611, 414, 230, 101], "600 K": [738, 540, 344, 162], "900 K": [786, 588, 390, 195]}, "second": {"300 K": [645, 448, 263, 116], "600 K": [762, 563, 367, 180], "900 K": [810, 612, 414, 220]}, "third": {"300 K": [693, 496, 309, 148], "600 K": [804, 605, 408, 218], "900 K": [849, 650, 452, 257]}}, "conductivity_over_relaxation_time_1e18_per_ohm_m_s": {"300 K": [0.015, 0.15, 1.3, 8.6], "600 K": [0.0074, 0.074, 0.72, 5.9], "900 K": [0.005, 0.049, 0.49, 4.4]}, "conductivity_over_relaxation_time_by_axis_1e18_per_ohm_m_s": {"best conducting": {"300 K": [0.031, 0.3, 2.7, 15], "600 K": [0.013, 0.13, 1.3, 10], "900 K": [0.0084, 0.084, 0.83, 7.2]}, "second": {"300 K": [0.011, 0.11, 1.0, 7.5], "600 K": [0.0061, 0.061, 0.6, 5.0], "900 K": [0.0042, 0.042, 0.42, 3.8]}, "third": {"300 K": [0.0033, 0.033, 0.33, 3.1], "600 K": [0.0027, 0.027, 0.26, 2.5], "900 K": [0.0022, 0.022, 0.22, 2.1]}}, "fermi_level_below_the_valence_band_top_eV": {"300 K": [-0.12, -0.06, 0.0, 0.09], "600 K": [-0.33, -0.21, -0.09, 0.04], "900 K": [-0.56, -0.39, -0.21, -0.02]}, "conductivity_mass_in_electron_masses": {"300 K": [1.9, 1.9, 2.1, 3.3], "600 K": [3.8, 3.8, 3.9, 4.8], "900 K": [5.7, 5.7, 5.8, 6.5]}, "seebeck_mass_in_electron_masses": {"300 K": [2.8, 2.8, 3.0, 4.1], "600 K": [3.7, 3.7, 3.7, 3.8], "900 K": [3.6, 3.6, 3.6, 3.6]}, "highest_power_factor_over_relaxation_time_1e10_W_per_m_K2_s": {"300 K": 11, "600 K": 18, "900 K": 20}, "doping_at_that_power_factor_per_cm3": {"300 K": 6e+20, "600 K": 1e+21, "900 K": 1e+21}, "seebeck_coefficient_at_that_power_factor_microvolt_per_K": {"300 K": 133, "600 K": 178, "900 K": 212}, "gap_of_these_bands_eV": 2.13}, "ground_state": {"method": "r²SCAN", "program": "dft", "energy_above_hull_meV_per_atom": 2, "magnetic_order": "none"}, "notes_on_the_results": {"notes": ["The bands have a gap of 2.13 eV, against a gap of 2.16 eV without spin–orbit coupling.", "Within 0.3 eV of their top, the valence bands have maxima at Γ (one valley), at Γ (one valley, 0.13 eV lower) and at Γ (one valley, 0.23 eV lower).", "The highest power factor is sought among the dopings of 10¹⁷ to 10²¹ per cm³ that give the coefficient the carriers' own sign, and leave the Fermi level within 0.5 eV of the gap. At 900 K it is still rising at one of those limits."]}, "run_times": {"this_property": ["r²SCAN+SOC single point with band energies, 3 runs (9 atoms, 48 k-points): from 34 s (bands at 134 k-points) to 2.2 min (bands at 263 k-points) on 16 vCPUs, summing to 3.7 min.", "BoltzTraP2, band interpolation and Boltzmann transport (9 atoms, 16 bands, 467 irreducible k-points): 13 s on 4 vCPUs (AMD EPYC).", "BoltzTraP2, band interpolation and search for valleys (9 atoms, 16 bands, 467 irreducible k-points): 7 s on 4 vCPUs (AMD EPYC).", "Together these used 61 vCPU-minutes."]}}